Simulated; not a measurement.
{"formula": "BiSiTe3", "space_group": "P-31m", "property": "point defect", "of": {"defect": "Si vacancy"}, "method": {"name": "r²SCAN+rVV10 supercell at one k-point, searched from several starting structures in PBEsol, corrected for its size, and set against HSE06's band edges", "program": "VASP 6.6.1, with our DFT code for the band edges and the permittivity, and pydefect 0.10.1 for the correction", "known_error": "This sort of defect wasn't checked systematically, but donors' levels deeper than 0.1 eV were 0.4 eV from measured ones on average, and anion vacancies' 0.6 eV; formation energies were 0.5 eV off for Schottky and Frenkel pairs, nearly all in halides, and a like calculation of neutral oxygen vacancies was 0.8 eV off."}, "notes": ["Charges from +2 to −4 were calculated, in a supercell of 50 atoms whose images lie 10.3 Å apart. There, at one mean-value k-point, away from Γ, VASP relaxed 22 defect structures with PBEsol, and then, with r²SCAN+rVV10, the best at each charge that the defect held. A relaxation stops, often at its first step in the second functional, once it is predicted to gain under 4 meV more in the first or 8 meV in the second, and that gain is counted. One that runs out of steps may have up to 50 meV left. The size correction (after Kumagai and Oba) uses a static permittivity of 10 to 34 by axis.", "Two or more of the vacancy's holes can bond the anions around it in many ways, and the search began from few of those. In our tests on cations' vacancies a wider one lowered some states by over 1 eV, and changed the stable charges of 25 of 38, mostly by adding a positive one low in the gap. So at the charges that hold that many holes the energy may be too high, and a stable charge or a level may be missing or wrong.", "The remaining notes are on the crystal's structure and ground state.", "The ground state's two gaps alone don't show whether spin–orbit coupling has inverted the bands.", "Without spin–orbit coupling, the gap in r²SCAN+rVV10 of a compound of Pb, Bi or Po can be far wider than the real one, as it is in PbTe and Bi₂Te₃.", "With spin–orbit coupling a gap in r²SCAN+rVV10 is usually too narrow, unless the bands are inverted, so it needn't be nearer the real one than the gap without."], "caution": "Some of these results are doubtful; see the notes after them.", "values": {"host_band_gap_eV": 1.18, "stable_charges": [2, 0, -2, -3, -4], "further_charges_may_be_stable": true, "transition_levels": [{"charges": "+2/0", "above_valence_band_eV": 0.17, "below_conduction_band_eV": 1.01}, {"charges": "0/-2", "above_valence_band_eV": 0.22, "below_conduction_band_eV": 0.96}, {"charges": "-2/-3", "above_valence_band_eV": 1.02, "below_conduction_band_eV": 0.16}, {"charges": "-3/-4", "above_valence_band_eV": 1.16, "below_conduction_band_eV": 0.02}], "formation_energy_with_fermi_level_at_valence_band_top_eV": {"+2": 1.07, "+1": 1.27, "0": 1.41, "-2": 1.84, "-3": 2.86, "-4": 4.02}, "formation_energy_with_fermi_level_in_mid_gap_eV": 0.66, "growth_for_these_energies": {"favours_the_defect": "most", "chemical_potentials_from_elements_at_0_K_eV": {"Si": -0.43}, "in_equilibrium_with": ["elemental Te", "solid Bi₂Te₃ from the Materials Project"]}, "opposite_growth": {"chemical_potentials_from_elements_at_0_K_eV": {"Si": 0.0}, "in_equilibrium_with": ["elemental Si"], "adds_to_formation_energy_eV": 0.43}, "unpaired_electrons": {"+2": 0, "0": 0, "-2": 0, "-3": 1, "-4": 0}, "capture_of_a_carrier": {"charge_before": 2, "captures": "electron", "zero_phonon_line_eV": 0.97, "relaxation_energy_eV": 0.37, "mean_phonon_energy_meV": 11, "huang_rhys_factor": 33.2, "classical_barrier_to_nonradiative_capture_eV": 0.24, "emission_peak_if_radiative_eV": 0.6, "emission_width_at_300_K_eV": 0.33}}, "structure": {"cell": {"a": 7.294, "c": 7.306}, "sites": [["Bi", "2c", "1/3", "2/3", 0], ["Si", "2e", 0, 0, 0.1584], ["Te", "6k", 0.3265, 0, 0.2725]], "relaxed_in": "r²SCAN+rVV10", "starting_structure": "a calculated one, made by putting other elements into a structure from the Materials Project or the Crystallography Open Database and relaxing it with the learned potential PET-OMat"}, "ground_state": {"method": "r²SCAN+rVV10", "program": "our DFT code", "energy_above_hull_meV_per_atom": 0, "magnetic_order": "none"}, "notes_on_the_results": {"notes": ["Aligned by the mean electrostatic potential, HSE06's valence-band top lies 0.16 eV below r²SCAN+rVV10's, and its conduction-band bottom 0.08 eV above r²SCAN+rVV10's, whose gap is 0.94 eV with the supercell's settings. These values leave out spin–orbit coupling, which narrows the ground state's gap by 0.71 eV. Unless it is said below, a deep level stays put while those edges move, so its depth changes by that edge's shift.", "The level (+2/0) takes more than one electron at once, but there the charge +1 lies 0.03 eV higher, so near that a negative U isn't shown. The level (0/−2) is where those two charges cross, but the charge −1 may be stable between them, since its hole might trap itself in so polar a crystal, and no distortion that would trap it was calculated. The charge of 0 may not be stable at all, since the state at a charge of −1 may lie lower.", "At a charge of 0, one Te atom nearby moves 1.5 Å towards the site, and then has 1 Si at 2.57 Å and 1 Te at 2.81 Å. At a charge of +2, one Te atom nearby moves 2.2 Å, into the empty site, and then has 1 Si at 2.59 Å and 2 Te at 2.79 to 2.83 Å. At a charge of −2, one Si atom nearby moves 1.2 Å, to lie between two empty sites, and then has 6 Te at 2.70 to 2.78 Å. At a charge of −3, with one unpaired electron and 53% of the atoms' spin on one Si and two Te, one Si atom nearby moves 1.2 Å, to lie between two empty sites, and then has 6 Te at 2.78 to 2.84 Å. At a charge of −4, one Si atom nearby moves 1.1 Å, to lie between two empty sites, and then has 6 Te at 2.89 Å.", "At a charge of +2 the defect can capture an electron from the conduction-band bottom, which frees 0.97 eV. The atoms then move, by 8.6 amu^½ Å in mass-weighted distance, and give 0.37 eV to phonons, so the emission peaks at 0.60 eV. Of that relaxation, 0.05 eV is the correction for the cell's size, mostly for the ions' polarisation beyond it. The motion and its forces are only those within the cell. By the forces that set off that motion, the phonons' mean energy is 11 meV, and so the Huang–Rhys factor is 33. That makes the band 0.15 eV wide at half its height in the cold, and 0.33 eV at 300 K. The two states' parabolas cross 0.24 eV up, which is the classical barrier to capture without light. Any error in HSE06's gap passes into these energies. This capture is at the level (+2/+1), 0.21 eV above the valence-band top and 0.97 eV below the conduction-band bottom. That isn't among the levels above, since the state at a charge of +1 misses being stable by 0.03 eV where it comes nearest. In that state, with one unpaired electron and 63% of the atoms' spin on two Te, one Te atom nearby moves 1.9 Å, into the empty site, and then has 1 Si at 2.57 Å and 1 Te at 2.79 Å. Stiff modes rule the phonons' mean energy, so the Huang–Rhys factor is a lower bound. In our tests in GaN, this method's emission peaks were 0.15 to 0.9 eV too low.", "That near the valence-band top, and at so high a charge, (+2/0) may not lie in the gap at all, given the error of the correction for the cell's size. That near the conduction-band bottom, and at so high a charge, (−2/−3) and (−3/−4) may not lie in the gap at all, given the error of the correction for the cell's size.", "These further numbers aren't settled. A state at a charge of −1 isn't counted, since a carrier might trap itself more deeply. If it is counted, then by r²SCAN+rVV10's own states, at +2, +1, 0, −1, −2, −3 and −4, the metastable (−1/−2) lies 0.07 eV above the valence-band top.", "With the Fermi level less than 0.26 eV below the conduction-band bottom its energy is below zero, so it would form until it had pushed the Fermi level back.", "The size correction reaches 1.6 eV, so the energy at a charge of −4 is less sure. The level (−3/−4) lies inside r²SCAN's own conduction band, and would leave the gap if it moved with that edge to HSE06's. The charge −3 is stable by only 0.07 eV, which is within this method's error, so it may not be stable at all. At a charge of +2 it has in effect become Te on Si's site beside a vacancy of Te. No barrier to that change was calculated, so a plain vacancy may persist, with other levels. Only the nearest neighbours are listed, so longer bonds may be left out."]}, "run_times": {"this_property": ["Our DFT code, r²SCAN single point, 2 runs (10 atoms): 8 s (4×4×4 k-mesh) and 16 s (5×5×5 k-mesh) on 4 vCPUs (Intel Xeon).", "Our DFT code, r²SCAN single point with band energies, 3 runs (10 atoms, 4×4×4 k-mesh): from 8 s (bands at 10 k-points) to 12 s (bands at 34 k-points) on 4 vCPUs, summing to 29 s.", "Our DFT code, HSE06 single point with band energies (10 atoms, 4×4×4 k-mesh, bands at 2 k-points): 2.0 min on 16 vCPUs (Intel Xeon).", "Our DFT code, r²SCAN DFPT Γ-point phonons, permittivity and Born charges with their ground state (10 atoms, 81 k-points, 375-point k-mesh for the density and further k-points of its own for the field's response): 5.4 min on 4 vCPUs (AMD EPYC).", "pydefect, finite-size charge corrections, 26 runs: 2 to 4 s each on 4 vCPUs, summing to 70 s.", "Its runs, timed or not, include those on the perfect crystal, and any on an element, but not those behind its hull of competing phases."]}}